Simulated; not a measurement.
{"formula": "KLi2AsSe4", "space_group": "I-42m", "property": "self-trapping of a carrier as a small polaron", "of": {"carrier": "hole"}, "method": {"name": "r²SCAN+rVV10 supercell at one k-point, searched from several distortions in PBEsol, with the carrier's self-interaction avoided by taking its energy from an orbital of the distorted, neutral cell and its forces from a run with a twentieth of it, and corrected for the cell's size", "program": "VASP 6.6.1, with our DFT code for the permittivities, and pydefect 0.10.1 for the correction", "known_error": "In 34 cases in oxides and halides, of which only three were free holes, it agreed with measurement on whether a carrier traps itself."}, "notes": ["A starting distortion around a single atom was calculated for Se, and for no other element.", "The remaining notes are on the crystal's structure and ground state.", "The gap in r²SCAN+rVV10 is typically 20 to 30% too narrow, by our tests."], "structure": {"cell": {"a": 6.912, "c": 8.443}, "sites": [["K", "2a", 0, 0, 0], ["Li", "4d", 0, 0.5, 0.25], ["As", "2b", 0, 0, 0.5], ["Se", "8i", 0.1954, 0.1954, 0.343]], "relaxed_in": "r²SCAN+rVV10", "starting_structure": "a calculated one from the Alexandria database"}, "values": {"trapping_energy_eV": 0.0}, "ground_state": {"method": "r²SCAN+rVV10", "program": "our DFT code", "energy_above_hull_meV_per_atom": 0, "magnetic_order": "none"}, "notes_on_the_results": {"notes": ["The supercell has 48 atoms, and its images lie 10.9 Å apart. In that cell, at one mean-value k-point, away from Γ, VASP relaxed four starting distortions with PBEsol, and then with r²SCAN+rVV10 the three lowest that stayed localised. In r²SCAN+rVV10, at that k-point, the undistorted cell's highest filled orbital is 96% on Se, counting only what lies within spheres about the atoms. The hole's level is the energy of the highest filled orbital of the distorted, neutral cell.", "A localised hole is only metastable, and costs 0.02 eV more than a free one at the valence-band top. So the trapping energy is given as 0, though that cost is within this method's error. Its level lies 0.55 eV above that edge, and the distortion costs 0.57 eV.", "The carrier is shared by two Se, which close from 3.82 to 3.42 Å and hold 41% of its orbital each.", "These energies already include pydefect's correction for the cell's small size, mostly for the ions' polarisation beyond it. It lowers the hole's energy by 0.14 eV and deepens its level by 0.27 eV, but those parts depend on the supercell, and only the totals belong to the crystal. The correction uses a high-frequency permittivity of 4.9 to 5.0 by axis, and a static permittivity of 7.4 to 8.5 by axis."]}, "run_times": {"this_property": ["Our DFT code, r²SCAN single point, 2 runs (8 atoms): 10 s (75 k-points) and 16 s (192 k-points) on 4 vCPUs (Intel Xeon).", "Our DFT code, r²SCAN single point with band energies, 2 runs (8 atoms, 75 k-points): 10 s (bands at 10 k-points) and 20 s (bands at 59 k-points) on 4 vCPUs (Intel Xeon).", "Our DFT code, r²SCAN DFPT Γ-point phonons, permittivity and Born charges with their ground state (8 atoms, 5×5×5 k-mesh, further k-points of its own for the field's response): 17 s on 16 vCPUs (AMD EPYC).", "pydefect, finite-size charge corrections, 7 runs: 2 to 4 s each on 4 vCPUs, summing to 19 s."]}}